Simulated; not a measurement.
{"reaction": "Ga(OEt)3 → Ga(OH)(OEt)2 + C2H4", "what": "Loss of an alkene from OEt in triethoxogallium, in the gas", "ligands": {"OEt": "ethoxo", "OH": "hydroxo"}, "about": "Each species is calculated as one uncharged molecule in vacuum, in its lowest form found, whatever its form in a real solid, liquid or vapour. Molecules are chosen to fill series, and some have never been made.", "series": ["Loss of an alkene from OEt in M(OEt)3, in the gas", "Loss of an alkene from X in GaX3, in the gas", "Loss of an alkene from OEt in Ga(OEt)Z2, in the gas"], "method": {"program": "The DFT code, in Gaussian basis sets, with all electrons and scalar relativity (X2C).", "structures": "Shapes, conformers and spins were searched with the learned potential OrbMol-v2. The lowest few of each spin were then relaxed in PBE0-D3(BJ), which also gave the harmonic vibrations. That used x2c-TZVPPall on C and H, and the energies' basis on other atoms.", "energies": "Single points on those structures, each with a search for lower electronic states, in x2c-TZVPPall (quadruple zeta from K on) with added diffuse functions, and with no counterpoise correction. Open shells are unrestricted, and so is a singlet where that lowers it. Each species has the spin that is lowest in ωB97M-V, which is the main method. ωB97M(2) is a double hybrid.", "CCSD(T)": "On restricted Hartree–Fock orbitals, in x2c-TZVPPall, plus MP2's change on going to x2c-QZVPPall with added diffuse functions. Hf to Hg instead have cc-pwCVTZ-PP and cc-pwCVQZ-PP, with core potentials. The valence is correlated, with any shells just under it, and the rest is frozen. It isn't extrapolated to a complete basis.", "thermal_terms": "An ideal gas at 1 bar, of rigid rotors with PBE0-D3(BJ)'s unscaled harmonic vibrations. The entropy of modes under about 100 cm⁻¹ is damped by Grimme's formula. Only one conformer counts, so entropies and free energies of floppy molecules are rough. All the methods share these terms, and the spin–orbit shift.", "charges_and_bond_orders": "Intrinsic charges and spin populations come from the DFT code's own form of intrinsic atomic orbitals, and bond orders are Wiberg–Mayer indices in similar orbitals.", "spin_orbit_coupling": "Only degenerate radicals' first-order lowering is counted, from their PBE0 orbitals, or for a free atom from the DFT code's built-in PBE atom."}, "check_against_measurements": "This kind of step is unchecked, as the check had no such case. On 16 measured enthalpies of reductive elimination (of H2, CH4, SiH4 or a halogen, mostly from groups 13 and 14), ωB97M-V is off by a mean of 11 kJ/mol (3.7%), and passes the marks that were set beforehand.", "check_of_the_search": "Of 139 random reactions that were searched again, with 2.5 times the effort and other random starts, 0 of 263 species and 2 of 32 saddles came out over 4 kJ/mol lower. The largest fall in a barrier was 41 kJ/mol (13%). The reaction enthalpies moved by a mean of 0.1 kJ/mol (0.04%). That leaves out 1 whose repeat hadn't ended.", "products_less_reactants": {"enthalpy_at_298_K_kJ_per_mol": {"ωB97M-V": 52.7, "PBE0-D3(BJ)": 64.8, "r²SCAN-D4": 59.6, "ωB97M(2)": 54.0, "CCSD(T)": 48.1}, "agreement": "The 5 values agree on its sign. They span 17 kJ/mol, or 32% of ωB97M-V's.", "its_parts_kJ_per_mol": {"ωB97M-V electronic energy": 64.3, "spin–orbit shift": 0.0, "PBE0-D3(BJ) zero-point energy": -14.5, "heating to 298 K": 2.8}, "PBE0-D3(BJ)_entropy_at_298_K_J_per_mol_K": 171, "ωB97M-V_Gibbs_energy_at_1_bar_kJ_per_mol": {"298 K": 2, "500 K": -35, "700 K": -73}, "D3(BJ)_dispersion's_part_of_PBE0's_value_kJ_per_mol": 9.0}, "barrier": {"path": "One step, in the reactant's spin, in which a hydrogen moves from the alkyl group's second carbon to the ligand's donor atom, whose bond to that group breaks. No other mechanism was searched, and one may be faster.", "search": "It's the lowest found in 48 tries with the learned potential OrbMol-v2, refined in PBE0-D3(BJ). Only the potential's own saddle, which lies close by, was followed downhill to both sides.", "check_against_measurements": "This kind of step is unchecked, as the check had no such case. A check on 9 measured activation energies (of β-hydride elimination from alkyls of B, Al and Ga, and of the decay of SiH4, Si2H6 and GeH4) missed its marks, as only 5 gave a saddle in PBE0. With ωB97M-V added for such saddles, 9 of the same cases give one, and ωB97M-V is off by a mean of 10 kJ/mol (6.3%), and most on Si2H6, whose saddle lies under its products. Its changes between like molecules are 83% off, and too few are clear for a verdict.", "from_the_separate_reactants_to_the_saddle_without_tunnelling": {"enthalpy_at_298_K_kJ_per_mol": {"ωB97M-V": 257.4, "PBE0-D3(BJ)": 252.0, "r²SCAN-D4": 237.8, "ωB97M(2)": 257.5, "CCSD(T)": 259.8}, "agreement": "The 5 values agree on its sign. They span 22 kJ/mol, or 9% of ωB97M-V's.", "its_parts_kJ_per_mol": {"ωB97M-V electronic energy": 279.0, "spin–orbit shift": 0.0, "PBE0-D3(BJ) zero-point energy": -22.3, "heating to 298 K": 0.7}, "PBE0-D3(BJ)_entropy_at_298_K_J_per_mol_K": 16, "ωB97M-V_Gibbs_energy_at_1_bar_kJ_per_mol": {"298 K": 253, "500 K": 249, "700 K": 246}, "D3(BJ)_dispersion's_part_of_PBE0's_value_kJ_per_mol": 1.7}, "saddle_in_PBE0-D3(BJ)": {"imaginary_wavenumber_cm⁻¹": 1834, "breaking": [{"bond": "C–H", "length_Å": 1.425, "order": 0.39}, {"bond": "O–C", "length_Å": 1.846, "order": 0.49}], "forming": [{"bond": "O–H", "length_Å": 1.228, "order": 0.4}], "moving_hydrogen's_intrinsic_charge_e": 0.34, "centre's_intrinsic_charge_e": 1.2, "atoms_Å": "Ga 0.000 0.000 0.000; C 2.806 1.787 -0.382; C 1.669 2.149 0.547; O 1.000 1.010 1.050; H 3.515 1.126 0.119; H 2.427 1.285 -1.276; H 3.341 2.684 -0.706; H 2.054 2.692 1.416; H 0.969 2.818 0.031; C -0.298 -1.394 -3.083; C -1.067 -0.201 -2.562; O -0.308 0.568 -1.652; H -0.884 -1.939 -3.827; H -0.062 -2.088 -2.271; H 0.637 -1.073 -3.547; H -2.008 -0.537 -2.107; H -1.333 0.464 -3.389; C -2.485 -2.443 1.997; C -1.218 -1.975 2.398; O -0.758 -1.452 0.688; H -2.634 -3.511 1.899; H -3.358 -1.856 2.255; H -1.884 -1.926 0.813; H -0.395 -2.663 2.547; H -1.110 -1.023 2.904"}}, "rates": {"method": "Transition-state theory for this one path, with no tunnelling or recrossing. It's capped where the step or its reverse would outrun the collisions of hard spheres 5 Å across. It's the forward rate alone, in the high-pressure limit, so a small molecule at a reactor's pressure can be far slower, and a surface far faster. The rates aren't checked against measurements, and an error of 10 kJ/mol changes one 8-fold at 300 °C. The methods share their entropies, whose error can be tenfold too, and isn't in the spread.", "200 °C": {"log10_of_the_rate_per_s": {"ωB97M-V": -14.6, "PBE0-D3(BJ)": -14.0, "r²SCAN-D4": -12.4, "ωB97M(2)": -14.6, "CCSD(T)": -14.9}, "spread_across_methods_in_powers_of_ten": 2.4, "in_ωB97M-V": {"set_by": "the saddle", "ΔH_kJ_per_mol": 258, "log10_of_the_prefactor_of_exp(−ΔH/RT)_per_s": 13.9}}, "300 °C": {"log10_of_the_rate_per_s": {"ωB97M-V": -9.5, "PBE0-D3(BJ)": -9.0, "r²SCAN-D4": -7.7, "ωB97M(2)": -9.5, "CCSD(T)": -9.8}, "spread_across_methods_in_powers_of_ten": 2.0, "in_ωB97M-V": {"set_by": "the saddle", "ΔH_kJ_per_mol": 259, "log10_of_the_prefactor_of_exp(−ΔH/RT)_per_s": 14.1}}, "400 °C": {"log10_of_the_rate_per_s": {"ωB97M-V": -6.0, "PBE0-D3(BJ)": -5.5, "r²SCAN-D4": -4.4, "ωB97M(2)": -6.0, "CCSD(T)": -6.2}, "spread_across_methods_in_powers_of_ten": 1.7, "in_ωB97M-V": {"set_by": "the saddle", "ΔH_kJ_per_mol": 259, "log10_of_the_prefactor_of_exp(−ΔH/RT)_per_s": 14.2}}}, "species": [{"species": "Ga(OEt)3", "name": "triethoxogallium", "formula": "C6H15GaO3", "spin": "singlet", "starts_relaxed": {"by the learned potential": 48, "by DFT, until clearly higher": 3}, "in_PBE0-D3(BJ)": {"bonds_to_the_centre": [{"ligand": "OEt", "count": 3, "distances_Å": {"Ga–O": 1.766}, "bond_order": 0.85, "relaxed_force_constant_N_per_m": 379, "ligand's_intrinsic_charge_e": -0.41}], "angles_degrees": {"O–Ga–O": [120]}, "centre's_charge_e": {"intrinsic": 1.22, "Bader": 1.87}, "dipole_moment_D": 0.41, "highest_filled_level_eV": -7.79, "orbital_gap_eV": 7.15, "zero_point_energy_kJ_per_mol": 554.2, "entropy_at_298_K_J_per_mol_K": 499, "strongest_harmonic_infrared_bands_[cm⁻¹,km/mol]": [[651, 171], [1102, 207], [1134, 480], [3016, 190], [3117, 99]], "atoms_Å": "Ga 0.000 0.000 0.000; C 0.757 3.216 0.388; C 1.743 2.085 0.581; O 1.120 0.896 1.030; H 0.044 2.974 -0.404; H 0.208 3.407 1.312; H 1.275 4.134 0.100; H 2.293 1.908 -0.351; H 2.479 2.354 1.344; C -2.602 0.003 -2.071; C -1.167 -0.161 -2.519; O -0.254 0.510 -1.671; H -3.284 -0.476 -2.778; H -2.864 1.061 -2.005; H -2.755 -0.461 -1.093; H -1.033 0.268 -3.517; H -0.920 -1.227 -2.591; C -1.247 -0.900 2.939; C -0.645 -1.874 1.952; O -0.800 -1.452 0.610; H -2.304 -0.738 2.722; H -1.160 -1.282 3.959; H -0.726 0.061 2.898; H -1.145 -2.845 2.028; H 0.414 -2.037 2.187"}}, {"species": "Ga(OH)(OEt)2", "name": "diethoxo(hydroxo)gallium", "formula": "C4H11GaO3", "spin": "singlet", "starts_relaxed": {"by the learned potential": 40, "by DFT, until clearly higher": 3}, "in_PBE0-D3(BJ)": {"bonds_to_the_centre": [{"ligand": "OH", "count": 1, "distances_Å": {"Ga–O": 1.77}, "bond_order": 0.87, "relaxed_force_constant_N_per_m": 384, "ligand's_intrinsic_charge_e": -0.43}, {"ligand": "OEt", "count": 2, "distances_Å": {"Ga–O": 1.764}, "bond_order": 0.85, "relaxed_force_constant_N_per_m": 386, "ligand's_intrinsic_charge_e": -0.41}], "angles_degrees": {"O–Ga–O": [119, 120]}, "centre's_charge_e": {"intrinsic": 1.25, "Bader": 1.87}, "dipole_moment_D": 0.44, "highest_filled_level_eV": -7.85, "orbital_gap_eV": 6.96, "zero_point_energy_kJ_per_mol": 405.6, "entropy_at_298_K_J_per_mol_K": 450, "strongest_harmonic_infrared_bands_[cm⁻¹,km/mol]": [[714, 114], [865, 118], [1103, 120], [1133, 239], [3017, 120]], "atoms_Å": "Ga 0.000 0.000 0.000; O -0.556 -1.411 0.911; H -1.345 -1.236 1.427; C -0.714 2.424 -2.142; C -0.544 2.647 -0.657; O -0.902 1.512 0.109; H -0.483 3.336 -2.698; H -1.740 2.133 -2.371; H -0.037 1.640 -2.494; H 0.488 2.950 -0.441; H -1.195 3.460 -0.321; C 1.424 -2.340 -1.899; C 2.192 -1.307 -1.105; O 1.476 -0.094 -0.962; H 1.155 -1.945 -2.881; H 0.510 -2.631 -1.375; H 2.025 -3.240 -2.044; H 2.462 -1.717 -0.124; H 3.125 -1.056 -1.617"}}, {"species": "C2H4", "name": "ethylene", "formula": "C2H4", "smiles": "C=C", "spin": "singlet"}], "run_times": ["search over shapes, conformers and spins, with the learned potential OrbMol-v2, 3 runs (6 to 25 atoms): 14 to 188 s each on 4 vCPUs (AMD EPYC, Intel Xeon).", "PBE0-D3(BJ) relaxations and vibrations, in the DFT code, 2 runs (19 to 25 atoms): 304 to 454 s each on 8 vCPUs (AMD EPYC, Intel Xeon).", "single points in four functionals, with PBE0's charges and bond orders, in the DFT code, 3 runs (19 to 25 atoms): 114 to 205 s each on 8 vCPUs (AMD EPYC).", "PBE0-D3(BJ) relaxations and vibrations, in the DFT code (6 atoms): 10 s on 4 vCPUs (AMD EPYC).", "single points in four functionals, with PBE0's charges and bond orders, in the DFT code (6 atoms): 17 s on 4 vCPUs (AMD EPYC).", "CCSD(T) in a triple-zeta basis, and MP2 in a quadruple-zeta one, in the DFT code, 2 runs (25 atoms): 32 to 36 s each on one H200.", "CCSD(T) in a triple-zeta basis, and MP2 in a quadruple-zeta one, in the DFT code (19 atoms): 424 s on 16 vCPUs (AMD EPYC).", "CCSD(T) in a triple-zeta basis, and MP2 in a quadruple-zeta one, in the DFT code (6 atoms): 5 s on 4 vCPUs (AMD EPYC).", "search for the saddle point, with the learned potential OrbMol-v2 (25 atoms): 663 s on 4 vCPUs (AMD EPYC).", "PBE0-D3(BJ) saddle search and vibrations, in the DFT code (25 atoms): 286 s on 8 vCPUs (Intel Xeon)."]}